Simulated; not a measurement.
{"formula": "Y3Se", "space_group": "R-3m", "property": "orbital make-up of the electronic states", "method": {"name": "r²SCAN+rVV10, with Löwdin's projections of the states", "program": "our DFT code", "known_error": "In our tests on 61 crystals, our DFT code and VASP agreed within 0.05 eV on a centre and 1 point on a share nine times in ten, but another choice of orbitals often changes a share by 10 to 60% of itself, and typically moves a centre by 0.1 eV, or by 0.3 for an early metal's d and 0.7 for a metal's p."}, "notes": ["Our DFT code projects the states on free atoms' orbitals, made orthogonal by Löwdin's method, and our own script averages over energy, so counts and shares are approximate.", "A shell's centre is the mean energy of the middle 80% of its filled states, over all its element's atoms, and its marks are the means around their 10% and 90% points. Its count includes its share of the bonds, so a formally empty shell has one too.", "Energies are from the Fermi level, and states are counted down to −17 eV. A shell may have gaps between its marks, so its centre is a mean and needn't be a level. Weight in a distant band can pull a mark far out, and the centre too.", "Densities of states are of both spins, and are converged to about 5%, except beside narrow peaks and in dips. Those at the Fermi level are averaged over about 0.1 eV, so beside a steep edge they take in its tail.", "The rest of the states lies in shells that aren't named, such as most elements' outer s, or in no orbital, as between the atoms. Most metals' empty p shells aren't projected on, so their neighbours' counts and shares take in part of that weight.", "The d shell of Y is wide enough to take in part of the neighbours' states, so its weight in the filled states and at the Fermi level can be too high.", "These states are calculated without spin–orbit coupling, which would split Se 4p.", "The remaining notes are on the crystal's structure and ground state.", "r²SCAN+rVV10 can give a metal moments that are too large, or that the real one lacks, and can choose the wrong order."], "structure": {"cell": {"a": 3.793, "c": 28.628}, "sites": [["Y", "3a", 0, 0, 0], ["Y", "6c", 0, 0, 0.2317], ["Se", "3b", 0, 0, 0.5]], "relaxed_in": "r²SCAN+rVV10", "starting_structure": "a calculated one from the Alexandria database"}, "values": {"filled_shells": {"Y 4d": {"electrons_per_atom": 2.0, "centre_eV": -1.56, "lower_mark_eV": -5.8, "upper_mark_eV": -0.3}, "Se 4p": {"electrons_per_atom": 4.6, "centre_eV": -4.72, "lower_mark_eV": -5.8, "upper_mark_eV": -3.2}}, "states_at_the_fermi_level_per_eV_per_atom": 0.7, "mean_states_per_eV_per_atom_in_ranges_from_the_fermi_level": {"−1.5 to 0 eV": 0.85, "−0.3 to 0 eV": 0.59, "0 to 0.3 eV": 0.82, "0 to 1.5 eV": 0.85}, "shares_at_the_fermi_level_percent": {"Y 4d": 86, "Se 4p": 3, "the rest": 11}, "states_at_the_fermi_level_per_eV_per_atom_of_its_element": {"Y 4d": 0.8, "Se 4p": 0.094}}, "ground_state": {"method": "r²SCAN+rVV10", "program": "our DFT code", "energy_above_hull_meV_per_atom": 42, "magnetic_order": "antiferromagnetic"}, "notes_on_the_results": {"notes": ["Within 1.5 eV of the Fermi level the density of states, per eV and atom and averaged over about 0.1 eV, is highest (1.32) at −0.90 eV. It stays above half of that from −1.53 to −0.33 eV, which reaches beyond those 1.5 eV. Within 1.5 eV of the Fermi level it is lowest (0.55) at −0.20 eV."]}, "run_times": {"this_property": ["Our DFT code, r²SCAN+rVV10 single point with density of states (8 atoms, 11×11×11 k-mesh, 20×20×20 k-mesh for the density of states, spin-polarised): 62 s on 16 vCPUs (AMD EPYC)."]}}